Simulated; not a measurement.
{"material": "MgTe/InSb on InSb(110)", "family": "junctions between semiconductors of different families", "design": {"substrate": "InSb", "face": "110", "first": "MgTe", "second": "InSb"}, "junction": "MgTe/InSb on InSb(110)", "substrate": "InSb", "face": "110", "method": "VASP. Each layer is strained to the substrate's lattice and relaxed in r²SCAN+rVV10. Its band edges are HSE06's, plus the shift that spin–orbit coupling gives the valence edge in r²SCAN. A superlattice of the two, relaxed in r²SCAN, lines them up. An alloy's conduction edge is the centre of its lowest unfolded valley.", "check_against_measurements": {"summary": "Against 14 measured junctions between families, the barrier for holes missed by 0.38 eV on average and by up to 0.75. Ten have germanium or its tin alloy as one side, six of them from one laboratory, and all ten steps came out too large in size. Only two join a III–V to a II–VI, and both came out about 0.2 eV too small. The other two, with silicon and copper chloride, came out 0.6 eV too small, and silicon-rich layers were left out of these rules after that was seen. Ten were measured on (001), where the offset depends on the interface's make-up, and all were calculated on (110). Barriers for electrons missed by 0.34 on average, their changes were no better than predicting none, and the gaps weren't scored.", "properties": {"barrier for holes": {"bar": "missed, with values 0.38 eV off on average against a bar of 0.34, though its error in a change is 0.17 where predicting no change has 0.49", "least_change_taken_as_resolved": "0.65 eV"}}, "failed": {"barrier for electrons": "an error in a change of 0.34 eV, against a bar of 0.17 and 0.33 for predicting no change"}}, "limits": "The atoms are at rest and the interfaces abrupt. Each layer is taken as coherent and uniform, whether or not it could be grown so. This method's gaps are mostly too small, by up to about 0.3 eV in cubic III–V compounds, 0.5 in cubic II–VI ones and 0.9 in ZnO, so it can close a narrow gap that is really open. Real interfaces between families mix and dope each other, which is left out.", "definition": "A barrier is the step in energy that a carrier meets in passing from the first layer into the second, as the mean of the superlattice's two interfaces. For electrons it is the second layer's conduction edge less the first's, and for holes the first layer's valence edge less the second's.", "barriers_eV": {"HSE06": {"electrons": -1.315, "holes": -1.493}, "HSE06 with spin–orbit coupling": {"electrons": -1.315, "holes": -1.501}}, "alignment_as_calculated": "of type I, with both carriers in the second layer", "first_layer": {"material": "MgTe", "cell": "four atoms", "unstrained_a_by_Vegards_law_A": 6.452, "mean_strain_in_plane_percent": 1.16, "strain_along_growth_axis_percent": -1.01, "mean_tensile_stress_in_plane_GPa": 0.8, "mean_bond_lengths_A": {"Mg–Te": 2.806}, "band_gap_eV": {"HSE06": 3.116, "HSE06 with spin–orbit coupling": 2.893}, "HSE06_valleys_above_conduction_edge_eV": {"Γ": [-0.0], "X": [0.35, 0.35, 0.37], "Δ": [0.51, 0.51, 0.51], "L": [0.77, 0.77, 0.87, 0.87]}, "r2SCAN_splitting_of_top_two_valence_bands_eV": 0.086, "structure_before_relaxing": {"cell_A": [[4.615, 0.0, 0.0], [0.0, 6.527, 0.0], [0.0, 0.0, 4.531]], "symbols": ["Mg", "Te", "Mg", "Te"], "positions_A": [[0.0, 0.0, 1.133], [0.0, 1.632, 3.398], [2.308, 3.264, 3.398], [2.308, 4.895, 1.133]]}, "structure_after_relaxing": {"cell_A": [[4.615, 0.0, 0.0], [0.0, 6.527, 0.0], [0.0, 0.0, 4.516]], "symbols": ["Mg", "Te", "Mg", "Te"], "positions_A": [[-0.0, -0.012, 1.129], [0.0, 1.644, 3.387], [2.308, 3.252, 3.387], [2.308, 4.907, 1.129]]}}, "second_layer": {"material": "InSb", "cell": "four atoms", "unstrained_a_by_Vegards_law_A": 6.527, "mean_strain_in_plane_percent": 0.0, "strain_along_growth_axis_percent": 0.0, "mean_tensile_stress_in_plane_GPa": 0.0, "mean_bond_lengths_A": {"In–Sb": 2.826}, "band_gap_eV": {"HSE06": 0.308, "HSE06 with spin–orbit coupling": 0.077}, "HSE06_valleys_above_conduction_edge_eV": {"Γ": [-0.0], "L": [0.74, 0.74, 0.74, 0.74], "Δ": [1.42, 1.42, 1.42], "X": [1.55, 1.55, 1.55]}, "r2SCAN_splitting_of_top_two_valence_bands_eV": 0.0, "structure_before_relaxing": {"cell_A": [[4.615, 0.0, 0.0], [0.0, 6.527, 0.0], [0.0, 0.0, 4.615]], "symbols": ["In", "Sb", "In", "Sb"], "positions_A": [[0.0, 0.0, 1.154], [0.0, 1.632, 3.461], [2.308, 3.264, 3.461], [2.308, 4.895, 1.154]]}, "structure_after_relaxing": {"cell_A": [[4.615, 0.0, 0.0], [0.0, 6.527, 0.0], [0.0, 0.0, 4.615]], "symbols": ["In", "Sb", "In", "Sb"], "positions_A": [[0.0, 0.0, 1.154], [0.0, 1.632, 3.461], [2.308, 3.264, 3.461], [2.308, 4.895, 1.154]]}}, "superlattice_before_relaxing": {"cell_A": [[4.615, 0.0, 0.0], [0.0, 6.527, 0.0], [0.0, 0.0, 36.525]], "symbols": ["Mg", "Te", "Mg", "Te", "Mg", "Te", "Mg", "Te", "Mg", "Te", "Mg", "Te", "Mg", "Te", "Mg", "Te", "In", "Sb", "In", "Sb", "In", "Sb", "In", "Sb", "In", "Sb", "In", "Sb", "In", "Sb", "In", "Sb"], "positions_A": [[0.0, 6.515, 1.129], [0.0, 1.644, 3.387], [2.308, 3.252, 3.387], [2.308, 4.907, 1.129], [0.0, 6.515, 5.645], [0.0, 1.644, 7.903], [2.308, 3.252, 7.903], [2.308, 4.907, 5.645], [0.0, 6.515, 10.161], [0.0, 1.644, 12.419], [2.308, 3.252, 12.419], [2.308, 4.907, 10.161], [0.0, 6.515, 14.677], [0.0, 1.644, 16.935], [2.308, 3.252, 16.935], [2.308, 4.907, 14.677], [0.0, 0.0, 19.218], [0.0, 1.632, 21.526], [2.308, 3.264, 21.526], [2.308, 4.895, 19.218], [0.0, 0.0, 23.833], [0.0, 1.632, 26.141], [2.308, 3.264, 26.141], [2.308, 4.895, 23.833], [0.0, 0.0, 28.449], [0.0, 1.632, 30.756], [2.308, 3.264, 30.756], [2.308, 4.895, 28.449], [0.0, 0.0, 33.064], [0.0, 1.632, 35.372], [2.308, 3.264, 35.372], [2.308, 4.895, 33.064]]}, "superlattice_after_relaxing": {"cell_A": [[4.615, 0.0, 0.0], [0.0, 6.527, 0.0], [0.0, 0.0, 36.525]], "symbols": ["Mg", "Te", "Mg", "Te", "Mg", "Te", "Mg", "Te", "Mg", "Te", "Mg", "Te", "Mg", "Te", "Mg", "Te", "In", "Sb", "In", "Sb", "In", "Sb", "In", "Sb", "In", "Sb", "In", "Sb", "In", "Sb", "In", "Sb"], "positions_A": [[0.0, 6.467, 1.159], [0.0, 1.577, 3.429], [2.308, 3.168, 3.408], [2.308, 4.853, 1.166], [-0.0, 6.448, 5.673], [-0.0, 1.59, 7.915], [2.308, 3.192, 7.902], [2.308, 4.847, 5.648], [-0.0, 6.455, 10.163], [0.0, 1.584, 12.416], [2.308, 3.184, 12.391], [2.308, 4.854, 10.149], [-0.0, 6.431, 14.656], [-0.0, 1.589, 16.898], [2.308, 3.204, 16.905], [2.308, 4.841, 14.635], [-0.0, -0.031, 19.319], [-0.0, 1.73, 21.519], [2.308, 3.373, 21.498], [2.308, 4.896, 19.129], [-0.0, 0.082, 23.821], [-0.0, 1.708, 26.136], [2.308, 3.342, 26.141], [2.308, 4.973, 23.829], [-0.0, 0.078, 28.449], [0.0, 1.709, 30.761], [2.308, 3.345, 30.769], [2.308, 4.972, 28.453], [0.0, 0.109, 33.092], [0.0, 1.633, 35.461], [2.308, 3.233, 35.271], [2.308, 4.994, 33.071]]}, "run_times": ["r²SCAN+rVV10 relaxation of a strained layer in VASP, 2 runs (4 atoms): 134 to 153 s each on 16 vCPUs (AMD EPYC).", "r²SCAN and HSE06 levels of a strained layer in VASP, 2 runs (4 atoms): 133 to 279 s each on 16 vCPUs (AMD EPYC).", "r²SCAN levels of a strained layer, without and with spin–orbit coupling, in VASP, 2 runs (4 atoms): 60 to 91 s each on 16 vCPUs (AMD EPYC).", "r²SCAN relaxation of the superlattice in VASP (32 atoms): 1,727 s on 16 vCPUs (AMD EPYC)."]}